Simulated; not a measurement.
{"material": "perovskite SrTiO₃ with 1 Na for Sr and 1 Nb for Ti in 8 formula units, with its cations in a quasi-random order, stress-free", "wanted": "its permittivity, soft modes and gap, as a capacitor's dielectric", "series": ["perovskite SrTiO₃ with 1 Na for Sr and 1 M for Ti in 8 formula units, with its cations in a quasi-random order, stress-free: M changes", "perovskite SrTiO₃ with 1 Na for Sr in 8 formula units, made neutral, with its cations in a quasi-random order, stress-free: what makes it neutral changes", "perovskite SrTiO₃ with 1 M for Sr and 1 Nb for Ti in 8 formula units, with its cations in a quasi-random order, stress-free: M changes", "perovskite SrTiO₃ with n times 1 Na for Sr and 1 Nb for Ti, with its cations in a quasi-random order, stress-free: the share changes", "perovskite ATiO₃ with 1 Na for A and 1 Nb for Ti in 8 formula units, with its cations in a quasi-random order, stress-free: A changes"], "method": "Plane-wave PAW DFT in VASP 6.6.1 (a patched build, r10 and r13), at 0 K and without spin, in a neutral periodic cell, Sr₇NaTi₇NbO₂₄. It has a cutoff of 600 eV, mostly the GW potentials, a correction for Pulay stress, and 8 k-points, moved a quarter of a step off Γ. Its cations' order is the one in that cell whose pair correlations are nearest to a random alloy's. The learned potential PET-MAD searched for distortions from 34 shaken starts, and PBEsol relaxed its lowest 3 minima and went on from the lowest. Each functional relaxed the atoms and the lattice itself, and went on downhill wherever a vibration at Γ was unstable, alone or with a strain, whose stiffness was taken from the learned potential. So only distortions with this cell's period were tried. Force constants are by central differences: along all 117 directions in PBEsol, and along the soft and polar ones (22 in r²SCAN+rVV10 and 21 in the LDA) in the others, with PBEsol's between the rest. Optical permittivities and Born charges are by perturbation theory, which VASP doesn't have for meta-GGAs. So each permittivity that is labelled r²SCAN+rVV10 has that functional's structure and forces, but PBEsol's optical part and Born charges on that structure. For fields of 1 MV/cm, the atoms are relaxed at fixed strain under the field's forces on their zero-field Born charges, with the symmetry that the field leaves. Gaps are on a finer mesh through Γ. A hybrid's is for the r²SCAN+rVV10 structure, as PBEsol's gap there plus the hybrid's change from it on a coarse mesh. The dielectric-dependent hybrid is PBE0 with its share of exact exchange set to 1 over PBEsol's mean optical permittivity there. In r²SCAN+rVV10 the force on an atom of Na has a numerical ripple as it crosses the real-space grid. That was measured by sliding the whole crystal rigidly, at one k-point, and taken off the force constants, though some of it remains in the structure and in the values in a field. ", "definitions": "Permittivities are relative and at fixed strain, for one domain with classical ions at 0 K, and have no part from moving walls, hopping defects or carriers. a, b and c are the conventional axes of the ideal perovskite structure, as this cell deforms them. Where it shears them, values along a, b and c are along the three perpendicular directions that lie nearest to them. A mean is a third of the trace. A numerical range is for every force constant being 0.1 eV/Å² stiffer or softer, and a permittivity is given as over a value where a direction that carries a dipole is too flat to resolve. The permittivity between two fields is the change in electric displacement over the change in field, each applied to the relaxed cell. An axis's soft mode is the lowest transverse vibration that gives at least a tenth of the ions' permittivity along it, or else the one that gives most. Where several give about a tenth, a slight change in the forces can change which that is. A negative frequency is an imaginary one. A polar distortion is one that allows a polarisation which the ions on their ideal sites wouldn't, and may be only a dopant's off-centring. Shifts are from the nearest ideal sites, less the anions' mean shift. Their polarisation has no part from the electrons, and includes that of the atoms that move around a dopant or vacancy, which isn't ferroelectricity. Space groups hold within 0.012 Å, and coordinations are Hoppe's effective ones. A cell's framework is the bonds of the cations on Ti's sites, up to 1.3 times each one's mean length. The cell counts as its phase while it keeps most of the ideal framework's bonds, gains few others, and keeps roughly its shape, so it may be tilted, distorted, or rebuilt around a dopant.", "known_errors": ["Against measurements, where the first method is judged by marks that were set beforehand. In these checks alone, a cell with any polar distortion counts as having a 1/ε of 0, since none of the measured crystals is ferroelectric.", "1/ε of titanates and KTaO₃ at room temperature, in r²SCAN+rVV10, PBEsol and the LDA: 5 values are off by a mean 46%, 61% and 32%, or with signs −43%, −61% and −12% (mark 20%). That misses. Scored again afterwards, with each polar cell's own permittivity: 5 values are off by a mean 36%, 42% and 32%, or with signs −33%, −41% and −12%.", "1/ε of rutile, titanates and BaZrO₃ under 50 K, in r²SCAN+rVV10, PBEsol and the LDA: 6 values are off by a mean 32%, 49% and 31%, or with signs −27%, −49% and −2.7% (mark 20%). That misses.", "1/ε between undoped oxides or their axes, in r²SCAN+rVV10, PBEsol and the LDA: 20 changes are off by 23%, 24% and 26% of their mean size (mark 50%); the sign is right in 20, 20 and 20 of 20 (mark 80%). That passes. Scored again afterwards, with each polar cell's own permittivity: 20 changes are off by 24%, 26% and 26% of their mean size; the sign is right in 20, 19 and 20 of 20.", "1/ε with doping or alloying, in rutile, perovskites and MgO, where Al in rutile has only a sign, in r²SCAN+rVV10, PBEsol and the LDA: 7 changes are off by 132%, 122% and 136% of their mean size (mark 50%); the sign is right in 8, 5 and 7 of 10 (mark 80%). That misses. Scored again afterwards, with each polar cell's own permittivity: 7 changes are off by 62%, 72% and 63% of their mean size; the sign is right in 8, 6 and 7 of 10.", "Whether a crystal, alloy or strained film is ferroelectric when cold, in r²SCAN+rVV10, PBEsol and the LDA: it's right in 17, 15 and 17 of 19 (mark 80%). That passes.", "SrTiO₃'s permittivity between ±1 MV/cm at room temperature, from a fit that is probably extrapolated, and which of two directions in rutile a field lowers more, in r²SCAN+rVV10, PBEsol and the LDA: 1 value is off by 39%, 54% and 17%, or with signs 39%, 54% and 17% (mark 30%); the sign is right in 1, 1 and 1 of 1 (mark 100%). That misses.", "Undoped oxides' soft modes at room temperature, in r²SCAN+rVV10, PBEsol and the LDA: 11 values are off by a mean 17%, 27% and 15%, or with signs −14%, −27% and −9% (mark 15%). That misses.", "Undoped oxides' lattice constants at room temperature, in r²SCAN+rVV10, PBEsol and the LDA: 12 values are off by a mean 0.2%, 0.3% and 1.2%, or with signs −0.2%, −0.3% and −1.2% (mark 0.5%). That passes.", "Undoped oxides' optical permittivity, which for the first method is PBEsol's on its structure, in r²SCAN+rVV10, PBEsol and the LDA: 7 values are off by a mean 15%, 16% and 15%, or with signs 15%, 16% and 15% (mark 10%). That misses.", "Undoped oxides' gaps, mostly optical ones, in HSE06, the dielectric-dependent hybrid, r²SCAN+rVV10, PBEsol and the LDA: 18 values are off by a mean 8%, 6%, 29%, 42% and 40%, or with signs −2.6%, 3.0%, −29%, −42% and −40% (mark 10%); 11 changes are off by 38%, 20%, 38%, 48% and 43% of their mean size (mark 50%); the sign is right in 10, 11, 10, 9 and 10 of 11 (mark 80%). That passes.", "Undoped SrTiO₃ is slightly ferroelectric here in r²SCAN+rVV10 and PBEsol, but not in the LDA, so a change that undoes this can raise its permittivity. The real crystal isn't polar even when cold, because of its ions' quantum motion, which is left out here.", "A ferroelectric cell's permittivity is that of one frozen domain. So a dopant or strain that makes it more polar can lower it here, and yet raise it at room temperature, by bringing the Curie point nearer. No such permittivity has a check against measurements.", "A finer k-mesh moved a soft mode's force constant by up to 0.1 eV/Å² in rutile, anatase and SrTiO₃, which is about 3% of a permittivity of 100, and 30% of one of 1,000. Equivalent axes can differ by as much. Four cases were repeated whole on finer meshes, which moved their gaps by under 1%.", "In the first 63 repeats in Quantum ESPRESSO, with other potentials, PBEsol's 1/ε differed by a median 3%. Soft crystals differed more: KTaO₃'s permittivity was about 330 here and 2,500 there, and BaO's 109 and 75.", "A doped cell is one arrangement, and not an average over them. So the arrangement, and the cell's shape, can decide the sign of a change, and of a trend with the share.", "The learned potential slightly favours polar forms. Of the first 135 cells that were searched again from another seed, two ended lower, by 1 and 4 meV per formula unit. "], "doubts": ["Some of these results are doubtful; see the notes after them."], "static_permittivity_along_a_b_c": {"r²SCAN+rVV10": [154, 118, 154], "PBEsol": [154, 106, 154], "LDA": [186, 166, 186]}, "mean_static_permittivity": {"r²SCAN+rVV10": 142, "PBEsol": 138, "LDA": 179}, "principal_static_permittivities": {"r²SCAN+rVV10": [90.6, 135, 202], "PBEsol": [82.2, 122, 209], "LDA": [114, 170, 253]}, "optical_permittivity_along_a_b_c": {"PBEsol on the r²SCAN+rVV10 structure": [6.04, 6.0, 6.04], "PBEsol": [6.0, 5.95, 6.0], "LDA": [6.14, 6.15, 6.14]}, "along c (the most polarisable axis in PBEsol)": {"static_permittivity's_numerical_range": {"r²SCAN+rVV10": [139, "no upper bound"], "PBEsol": [133, "no upper bound"], "LDA": [158, "no upper bound"]}, "permittivity_between_fields_of_±1_MV_per_cm": {"r²SCAN+rVV10": 228, "PBEsol": 244, "LDA": 212}, "polarisation_gained_in_each_field_uC_per_cm2": {"r²SCAN+rVV10": [31.28, 8.83], "PBEsol": [33.8, 9.18], "LDA": [27.12, 10.24]}, "energy_stored_in_each_field_J_per_cm3": {"r²SCAN+rVV10": [8.61, 3.8], "PBEsol": [8.53, 4.09], "LDA": [9.1, 4.47]}}, "soft_mode_along_a_b_c_per_cm": {"r²SCAN+rVV10": [98, 95, 98], "PBEsol": [32, 129, 32], "LDA": [27, 80, 27]}, "its_share_of_the_ions'_permittivity": {"r²SCAN+rVV10": [0.29, 0.1, 0.29], "PBEsol": [0.15, 0.17, 0.15], "LDA": [0.14, 0.15, 0.14]}, "the_cell's_lowest_and_highest_optical_vibration_per_cm": {"PBEsol": [32, 845]}, "gap_eV": {"r²SCAN+rVV10": 2.34, "PBEsol": 1.98, "LDA": 1.91, "HSE06": 3.42, "dielectric-dependent hybrid": 3.42}, "dielectric-dependent_hybrid's_share_of_exact_exchange": 0.166, "space_group": {"r²SCAN+rVV10": "Cm, with a polar distortion", "PBEsol": "Cm, with a polar distortion", "LDA": "Cm, with a polar distortion"}, "a_b_c_A": {"r²SCAN+rVV10": [3.906, 3.9, 3.906], "PBEsol": [3.902, 3.895, 3.902], "LDA": [3.866, 3.851, 3.866]}, "angles_deg": {"r²SCAN+rVV10": [90.1, 90.1, 89.9], "PBEsol": [90.1, 90.1, 89.9], "LDA": [90.1, 90.1, 89.9]}, "volume_per_formula_unit_A3": {"r²SCAN+rVV10": 59.5, "PBEsol": 59.29, "LDA": 57.56}, "mean_polar_shift_of_Ti_along_a_b_c_A": {"r²SCAN+rVV10": [0.057, 0.065, -0.057], "PBEsol": [0.063, 0.071, -0.063], "LDA": [0.046, 0.045, -0.046]}, "polarisation_of_the_ions'_shifts_by_formal_charges_uC_per_cm2": {"r²SCAN+rVV10": 14.3, "PBEsol": 15.9, "LDA": 11.4}, "mean_angle_at_the_anions_that_join_octahedra_deg": {"r²SCAN+rVV10": 169.9, "PBEsol": 169.0, "LDA": 168.8}, "what_explains_them_in_r²SCAN+rVV10": {"by_element": {"Sr": {"mean_bond_A": 2.723, "shortest_bond_A": 2.564, "coordination": 11.2, "largest_shift_A": 0.13, "mean_PBEsol_born_charge_along_a_b_c_e": [2.53, 2.53, 2.53]}, "Na": {"mean_bond_A": 2.721, "shortest_bond_A": 2.46, "coordination": 10.4, "largest_shift_A": 0.17, "mean_PBEsol_born_charge_along_a_b_c_e": [1.17, 1.14, 1.17]}, "Ti": {"mean_bond_A": 1.947, "shortest_bond_A": 1.862, "coordination": 5.8, "largest_shift_A": 0.13, "mean_PBEsol_born_charge_along_a_b_c_e": [6.94, 6.89, 6.94]}, "Nb": {"mean_bond_A": 1.969, "shortest_bond_A": 1.913, "coordination": 5.9, "largest_shift_A": 0.07, "mean_PBEsol_born_charge_along_a_b_c_e": [8.03, 7.91, 8.03]}, "O": {"largest_shift_A": 0.31, "mean_PBEsol_born_charge_along_a_b_c_e": [-3.15, -3.12, -3.15]}}, "framework's_bonds": {"ideal": 48, "lost": 0, "new": 0}, "valence_edge": {"over_the_mean_potential_at_the_oxygen_cores_eV": 122.27, "elements'_shares": {"O": 0.98}}, "conduction_edge": {"over_the_mean_potential_at_the_oxygen_cores_eV": 124.62, "elements'_shares": {"Ti": 0.74, "Nb": 0.18, "O": 0.06}}}, "changes": {"from": "perovskite SrTiO₃, stress-free", "1000 over the mean static permittivity": {"r²SCAN+rVV10": 5.5, "PBEsol": 4.2, "LDA": 4.1, "methods_agree_on_the_sign": "yes"}, "the permittivity between fields of ±1 MV/cm along the most polarisable axis": {"r²SCAN+rVV10": -11.0, "PBEsol": -23.0, "LDA": 17.0, "methods_agree_on_the_sign": "no"}, "the gap, in eV": {"r²SCAN+rVV10": -0.04, "PBEsol": -0.14, "LDA": -0.07, "HSE06": -0.07, "dielectric-dependent hybrid": 0.0, "methods_agree_on_the_sign": "too close to tell"}}, "r²SCAN+rVV10_structure": {"cell_A": [[7.812, 0.007, -0.005], [0.007, 7.8, -0.007], [-0.005, -0.007, 7.812]], "fractional_positions": {"Sr": "0.9973 0.0068 0.9912; 0.9978 0.4985 0.9937; 0.9961 0.4976 0.5039; 0.5076 0.0057 0.9924; 0.5088 0.0068 0.5027; 0.5089 0.4998 0.9911; 0.5063 0.4985 0.5022", "Na": "0.9976 0.0192 0.5024", "Ti": "0.2556 0.2524 0.2444; 0.2520 0.2558 0.7421; 0.2535 0.7580 0.7466; 0.7579 0.2558 0.2480; 0.7555 0.2511 0.7445; 0.7534 0.7580 0.2465; 0.7576 0.7549 0.7424", "Nb": "0.2473 0.7564 0.2527", "O": "0.2476 0.2216 0.0043; 0.9977 0.2754 0.2486; 0.2197 0.9986 0.2803; 0.2514 0.2754 0.5023; 0.9986 0.2453 0.7536; 0.2549 0.9961 0.7292; 0.2469 0.7740 0.0019; 0.9975 0.7156 0.2488; 0.2739 0.4971 0.2261; 0.2512 0.7156 0.5025; 0.9987 0.7486 0.7549; 0.2445 0.4962 0.7775; 0.7478 0.2517 0.0016; 0.4957 0.2216 0.2524; 0.7708 0.9961 0.2451; 0.7464 0.2453 0.5014; 0.4984 0.2517 0.7522; 0.7421 0.9976 0.7579; 0.7475 0.7427 0.0032; 0.4981 0.7740 0.2531; 0.7225 0.4962 0.2555; 0.7451 0.7486 0.5013; 0.4968 0.7427 0.7525; 0.7530 0.4971 0.7470"}}, "notes_on_the_results": {"doubts": ["In r²SCAN+rVV10, PBEsol and the LDA a vibration that carries a dipole is so soft that the static permittivity along c (the most polarisable axis in PBEsol) is uncertain by more than 20%.", "In r²SCAN+rVV10, PBEsol and the LDA a field of 1 MV/cm seems to switch the cell to another polarisation or form, which may even lie slightly lower, so the permittivity between the fields includes that jump, and may not be reversible.", "In r²SCAN+rVV10, PBEsol and the LDA the cell is polar, so its permittivity may be a frozen ferroelectric's, and far from that at room temperature."]}, "run_times": ["a search with the learned potential PET-MAD, 3 runs (20 to 40 atoms): 82 to 265 s each on 16 vCPUs (AMD EPYC).", "PBEsol relaxation in VASP, 5 runs (40 atoms): 274 to 1,275 s each on 32 vCPUs (AMD EPYC, Intel Xeon).", "PBEsol forces on displaced atoms in VASP, 8 runs (40 atoms): 1,156 to 2,086 s each on 32 vCPUs (AMD EPYC, Intel Xeon).", "r²SCAN+rVV10 relaxation in VASP, 2 runs (40 atoms): 809 to 1,320 s each on 32 vCPUs (AMD EPYC, Intel Xeon).", "PBEsol permittivity and Born charges by perturbation theory in VASP, 2 runs (40 atoms): 1,342 to 2,196 s each on 32 vCPUs (AMD EPYC).", "r²SCAN+rVV10 forces on displaced atoms in VASP, 6 runs (40 atoms): 929 to 1,698 s each on 32 vCPUs (AMD EPYC).", "r²SCAN+rVV10 forces on a crystal that slides across the grid in VASP, 4 runs (20 to 40 atoms): 368 to 1,505 s each on 16 vCPUs (AMD EPYC, Intel Xeon).", "r²SCAN+rVV10 relaxation under constant forces in VASP, 7 runs (40 atoms): 804 to 1,972 s each on 32 vCPUs (AMD EPYC, Intel Xeon).", "r²SCAN+rVV10 levels on a fine mesh in VASP (40 atoms): 854 s on 32 vCPUs (AMD EPYC).", "PBEsol relaxation under constant forces in VASP, 2 runs (40 atoms): 531 to 849 s each on 32 vCPUs (Intel Xeon).", "PBEsol levels on a fine mesh in VASP, 2 runs (40 atoms): 556 to 776 s each on 32 vCPUs (AMD EPYC).", "LDA relaxation in VASP (40 atoms): 570 s on 32 vCPUs (AMD EPYC).", "LDA forces on displaced atoms in VASP, 3 runs (40 atoms): 442 to 1,130 s each on 32 vCPUs (AMD EPYC, Intel Xeon).", "LDA permittivity and Born charges by perturbation theory in VASP (40 atoms): 2,102 s on 32 vCPUs (Intel Xeon).", "LDA relaxation under constant forces in VASP, 2 runs (40 atoms): 714 to 1,141 s each on 32 vCPUs (AMD EPYC).", "LDA levels on a fine mesh in VASP (40 atoms): 615 s on 32 vCPUs (AMD EPYC).", "HSE06 single point in VASP, 3 runs (20 to 40 atoms): 344 to 1,221 s each on 32 vCPUs (AMD EPYC).", "dielectric-dependent hybrid single point in VASP (40 atoms): 954 s on 32 vCPUs (Intel Xeon).", "PBEsol relaxation in VASP, 6 runs (20 atoms): 125 to 316 s each on 16 vCPUs (AMD EPYC).", "PBEsol forces on displaced atoms in VASP, 4 runs (20 atoms): 785 to 1,289 s each on 16 vCPUs (AMD EPYC).", "r²SCAN+rVV10 relaxation in VASP, 4 runs (20 atoms): 293 to 1,272 s each on 16 vCPUs (AMD EPYC).", "PBEsol permittivity and Born charges by perturbation theory in VASP, 2 runs (20 atoms): 672 to 1,308 s each on 16 vCPUs (AMD EPYC).", "r²SCAN+rVV10 forces on displaced atoms in VASP, 7 runs (20 atoms): 474 to 840 s each on 16 vCPUs (AMD EPYC).", "LDA relaxation in VASP, 2 runs (20 atoms): 279 to 856 s each on 16 vCPUs (AMD EPYC).", "LDA forces on displaced atoms in VASP, 3 runs (20 atoms): 135 to 485 s each on 16 vCPUs (AMD EPYC).", "PBEsol levels on a fine mesh in VASP, 2 runs (20 atoms): 176 to 190 s each on 16 vCPUs (AMD EPYC)."]}